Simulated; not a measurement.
{"formula": "KNaVSe3", "space_group": "C2/c", "property": "relaxed structure and formation energy", "method": {"name": "r²SCAN+rVV10", "program": "dft"}, "notes": ["A learned potential took the relaxation's first steps, and DFT finished it. No distortion of lower symmetry was looked for, except any that an order of spins or orbitals brings, so the crystal may be unstable against one.", "The hull is built from a list of measured and predicted phases of these elements, in the same method. Most of those were relaxed by a learned potential and then loosely by DFT, which in a few left the potential's cell as it was.", "In our tests the cohesive energies of 22 transition metals missed by 0.4 eV per atom on average, and a compound carries its elements' errors in proportion.", "A label such as Se1 counts that element's sites, in the structure's order.", "The formation energy is relative to bcc K, bcc Na, bcc V and trigonal Se.", "Our list of phases has no other structure of this formula, so none was compared.", "Without a U, the gap in r²SCAN+rVV10 of a compound with moments on an open d shell can be several times too narrow.", "r²SCAN+rVV10 can choose the wrong magnetic order, or give one to a crystal that really has none."], "values": {"formation_energy_eV_per_atom": -1.127, "energy_above_hull_meV_per_atom": 53, "cohesive_energy_eV_per_atom": 3.64, "band_gap_eV": 0.38, "gap_is_direct": false, "least_direct_gap_eV": 0.51, "density_g_per_cm3": 3.6, "volume_Å3_per_atom": 26.89, "magnetic_order": "ferromagnetic", "kind_of_order_is_decided_in_this_method": true, "net_moment_μB_per_formula_unit": 1.0, "dimensions_of_bonding": 3, "is_polar": false, "nearest_neighbours_Å": {"V–Se": 2.28, "Na–Se": 2.8, "K–Se": 3.41}, "neighbours": {"K": "8 Se at 3.41 to 3.70 Å [distorted KSe₈ cube]", "Na": "5 Se (1 at 2.80, 2 at 2.83 and 2 at 2.89 Å) [NaSe₅ trigonal bipyramid]", "V": "5 Se (1 at 2.28, 2 at 2.42 and 2 at 2.57 Å) [VSe₅ trigonal bipyramid]", "Se1": "1 V at 2.28 Å, 1 Na at 2.80 Å and 4 K (2 at 3.41 and 2 at 3.59 Å)", "Se2": "2 V at 2.42 and 2.57 Å (96° apart), 2 Na at 2.83 and 2.89 Å and 2 K at 3.47 and 3.70 Å"}, "shortest_distances_of_other_pairs_Å": {"V–V": 3.71, "Na–Na": 3.92, "Na–V": 3.97}, "lowest_mixture_of_other_formulas": [{"formula": "K3VSe4", "space_group": "Pnma", "share_of_atoms": 0.444, "formation_energy_eV_per_atom": -1.254, "structure_is_from": "Alexandria"}, {"formula": "NaVSe2", "space_group": "C2/m", "share_of_atoms": 0.333, "formation_energy_eV_per_atom": -1.148, "structure_is_by_analogy": true}, {"formula": "Na3VSe4", "space_group": "P-42_1c", "share_of_atoms": 0.222, "formation_energy_eV_per_atom": -1.077, "structure_is_from": "our own calculations"}], "energy_above_that_mixture_meV_per_atom": 53}, "structure": {"cell": {"a": 7.14, "b": 13.652, "c": 6.774, "beta": 102.22}, "sites": [["K", "4e", 0, 0.2492, 0.25], ["Na", "4e", 0, 0.5723, 0.25], ["V", "4e", 0, 0.9446, 0.25], ["Se", "4e", 0, 0.7773, 0.25], ["Se", "8f", 0.2182, 0.0422, 0.4949]], "relaxed_in": "r²SCAN+rVV10", "before_relaxation": {"source": "a calculated one, made by putting other elements into a structure from the Materials Project or the Crystallography Open Database and relaxing it with the learned potential PET-OMat", "space_group": "C2/c", "cell": {"a": 7.344, "b": 13.919, "c": 6.9, "beta": 98.84}, "sites": [["K", "4e", 0, 0.2362, 0.25], ["Na", "4e", 0, 0.571, 0.25], ["V", "4e", 0, 0.9424, 0.25], ["Se", "4e", 0, 0.777, 0.25], ["Se", "8f", 0.2137, 0.031, 0.4931]]}}, "notes_on_the_results": {"notes": ["Through its 5 Se, Na shares edges with 2 Na and 2 V, and corners with 5 V. Through its 5 Se, V shares edges with 2 Na and 2 V, and corners with 5 Na. That count leaves out K.", "The band gap is indirect, from a point near k = (0.2, 0, 0.24) to a point near k = (0.47, 0, −0.39). Both edges of the gap belong to the majority spin. The least direct gap within one spin lies at a point near k = (0.26, 0.3, 0.3). Here k is in the reciprocal axes of the conventional cell."], "on_the_method": {"known_error": "On compounds with a large volume per atom in our tests, it missed measured formation enthalpies by 0.06 eV per atom and volumes by 1.7% on average. Its competing phases and elements may have used any of our builds. Put on one zero, their energies agreed within 0.13 meV per atom in nine of ten, but about one magnetic run in fifty ended in another state."}}, "run_times": {"relaxation_and_ground_state": ["The learned potential PET-OMat, first guess at the structure, which DFT may not use (12 atoms): 12 s on 4 vCPUs (AMD EPYC).", "r²SCAN+rVV10 single point, 3 runs (12 atoms): from 17 s (80 k-points, light settings) to 49 s (135 k-points, spin-polarised) on 4 vCPUs (Intel Xeon), summing to 87 s.", "r²SCAN+rVV10 single point, 2 runs (12 atoms, spin-polarised): 3 s (160 k-points) and 4 s (192 k-points) on one H100 GPU.", "r²SCAN+rVV10 single point, 13 runs (spin-polarised): from 11 s (24 atoms, 40 k-points, light settings) to 59 s (48 atoms, 20 k-points, light settings) on 16 vCPUs (Intel Xeon), summing to 5.8 min.", "r²SCAN+rVV10 relaxation (12 atoms, 64 k-points, spin-polarised, 7 steps): 12 s on 16 vCPUs (AMD EPYC).", "r²SCAN+rVV10 single point with band energies (12 atoms, 160 k-points, bands at 113 k-points, spin-polarised): 4 s on one H100 GPU.", "r²SCAN+rVV10 single point with band energies (12 atoms, 160 k-points, bands at 50 k-points, spin-polarised): 32 s on 16 vCPUs (Intel Xeon).", "r²SCAN+rVV10 single point with band energies (12 atoms, 160 k-points, bands at 25 k-points, spin-polarised): 35 s on 4 vCPUs (AMD EPYC 9R45).", "Together these used 1.9 vCPU-hours and 11 s of an H100."]}}